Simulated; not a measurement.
{"formula": "C4H6Cl2CuN2O2", "space_group": "Pc", "property": "relaxed structure and formation energy", "method": {"name": "r²SCAN+rVV10", "program": "dft", "known_error": "On molecular and organic crystals with hydrogen in our tests, none with a Hubbard U, it put 14 formation energies 0.1 eV per atom below their measured enthalpies, and made volumes 5% too small, on average. Its competing phases and elements may have used any of our builds. Put on one zero, their energies agreed within 0.13 meV per atom in nine of ten, but about one magnetic run in fifty ended in another state."}, "notes": ["The hull is built from a list of measured and predicted phases of these elements, in the same method. Most of those were relaxed by a learned potential and then loosely by DFT, which in a few left the potential's cell as it was.", "In our tests the cohesive energies of 22 transition metals missed by 0.4 eV per atom on average, and a compound carries its elements' errors in proportion.", "The formation energy leaves out zero-point energy, which matters with so much hydrogen, and in our tests those of compounds rich in N–H bonds lay 0.06 to 0.19 eV per atom below their measured enthalpies.", "The cohesive energy is relative to free atoms, and not to free molecules.", "An organic compound can lie far above the hull and still keep, since its bonds change only over high barriers.", "The groups are judged by their atoms' distances, and leave out bonds to metals.", "A label such as C1 counts that element's sites, in the structure's order.", "The formation energy is relative to fcc Cu, graphite, O₂ molecules, N₂ molecules, H₂ molecules and Cl₂ molecules.", "Our list of phases has no other structure of this formula, so none was compared.", "r²SCAN binds monovalent Cu in oxides too weakly against divalent Cu and the metal, by about 0.1 eV for each Cu atom in our test against measurement. So it makes Cu₂O unstable against CuO and Cu, though the real one is stable. r²SCAN binds monovalent Cu in halides too weakly against divalent Cu and the metal, by 0.3 to 0.5 eV for each Cu atom in our tests against measurement. So it makes the real CuCl, CuBr and CuI unstable, and halides with less Cu too stable.", "Without a U, the gap in r²SCAN+rVV10 of a compound with moments on an open d shell can be several times too narrow.", "r²SCAN+rVV10 can choose the wrong magnetic order, or give one to a crystal that really has none."], "caution": "Some of these results are doubtful; see the notes after them.", "structure": {"cell": {"a": 9.477, "b": 3.724, "c": 11.87, "beta": 121.13}, "sites": [["Cu", "2a", -0.0005, 0.1833, 0.0009], ["C", "2a", 0.2884, -0.0047, 0.9818], ["C", "2a", 0.3541, 0.291, 0.177], ["C", "2a", 0.4528, 0.0748, 0.5255], ["C", "2a", 0.5674, 0.0373, 0.1502], ["O", "2a", 0.0579, 0.1205, 0.656], ["O", "2a", 0.3185, 0.4707, 0.2466], ["N", "2a", 0.2394, 0.1606, 0.0554], ["N", "2a", 0.5173, 0.2159, 0.2211], ["H", "2a", 0.1504, 0.2957, 0.6888], ["H", "2a", 0.1914, 0.0892, 0.3848], ["H", "2a", 0.4884, 0.2157, 0.4646], ["H", "2a", 0.6031, 0.3137, 0.3126], ["H", "2a", 0.6988, -0.0064, 0.1965], ["H", "2a", 0.9662, 0.2364, 0.6563], ["Cl", "2a", 0.7527, 0.2724, 0.9811], ["Cl", "2a", 0.9365, 0.4481, 0.3325]], "relaxed_in": "r²SCAN+rVV10", "before_relaxation": {"source": "a measured one from the Crystallography Open Database", "space_group": "Pc", "cell": {"a": 9.61, "b": 3.794, "c": 11.996, "beta": 121.65}, "sites": [["Cu", "2a", 0, 0.1734, 0], ["C", "2a", 0.2912, 0.0019, 0.9859], ["C", "2a", 0.3532, 0.2951, 0.1763], ["C", "2a", 0.4549, 0.0484, 0.5281], ["C", "2a", 0.568, 0.075, 0.1482], ["O", "2a", 0.0549, 0.1468, 0.6475], ["O", "2a", 0.318, 0.4563, 0.2489], ["N", "2a", 0.2403, 0.1582, 0.0561], ["N", "2a", 0.5157, 0.2409, 0.2176], ["H", "2a", 0.1446, 0.239, 0.7027], ["H", "2a", 0.2129, 0.0799, 0.4031], ["H", "2a", 0.4856, 0.1628, 0.4757], ["H", "2a", 0.5882, 0.32, 0.2935], ["H", "2a", 0.6791, 0.045, 0.1814], ["H", "2a", 0.9916, 0.2, 0.6747], ["Cl", "2a", 0.7536, 0.2487, 0.9751], ["Cl", "2a", 0.9412, 0.468, 0.3318]]}}, "values": {"formation_energy_eV_per_atom": -0.498, "energy_above_hull_meV_per_atom": 159, "cohesive_energy_eV_per_atom": 4.43, "band_gap_eV": 1.52, "gap_is_direct": false, "least_direct_gap_eV": 1.84, "density_g_per_cm3": 2.3, "volume_Å3_per_atom": 10.55, "magnetic_order": "ferromagnetic", "kind_of_order_is_decided_in_this_method": false, "net_moment_μB_per_formula_unit": 1.0, "covalent_groups_of_non_metals_per_formula_unit": {"C4H4N2O": 1, "H2O": 1}, "dimensions_of_bonding": 0, "is_polar": true, "nearest_neighbours_Å": {"O–H": 0.97, "N–H": 1.03, "C–H": 1.08, "C–O": 1.24, "C–N": 1.33, "Cu–O": 1.98, "Cu–Cl": 2.24}, "neighbours": {"Cu": "1 O at 1.98 Å, 1 N at 2.02 Å and 3 Cl (1 at 2.24, 1 at 2.25 and 1 at 2.94 Å) [CuONCl₃ square pyramid]", "C1 and C4": "1 H at 1.08 Å, 1 N at 1.33 to 1.34 Å and 1 C at 1.37 to 1.39 Å (N–C–C 119 to 123°)", "C2": "1 O at 1.24 Å and 2 N at 1.37 and 1.38 Å", "C3": "1 H at 1.08 Å and 2 C at 1.37 and 1.39 Å (C–C–C 117°)", "O1": "2 H at 0.97 and 1.00 Å (108° apart) and 1 Cu at 1.98 Å", "O2": "1 C at 1.24 Å", "N1": "2 C at 1.33 and 1.37 Å (120° apart) and 1 Cu at 2.02 Å", "N2": "1 H at 1.03 Å and 2 C at 1.34 and 1.38 Å (C–N–C 124°)", "H1": "1 O at 1.00 Å, facing 1 O at 1.62 Å (O–H···O 171°)", "H2, H3 and H5": "1 C at 1.08 Å", "H4": "1 N at 1.03 Å, facing 1 Cl at 2.34 Å (N–H···Cl 159°)", "H6": "1 O at 0.97 Å, facing 1 Cl at 2.54 Å (O–H···Cl 134°)", "Cl1": "1 Cu at 2.25 Å", "Cl2": "2 Cu at 2.24 and 2.94 Å (91° apart)"}, "shortest_distances_of_other_pairs_Å": {"Cu–C": 2.93, "Cu–Cu": 3.72}, "lowest_mixture_of_other_formulas": [{"formula": "NH4Cl", "space_group": "P-43m", "share_of_atoms": 0.529, "formation_energy_eV_per_atom": -0.706, "structure_is_from": "the Materials Project"}, {"formula": "CO2", "space_group": "Pa-3", "share_of_atoms": 0.176, "formation_energy_eV_per_atom": -1.384, "structure_is_from": "the Materials Project"}, {"formula": "C", "share_of_atoms": 0.176}, {"formula": "Cu3Cl4", "space_group": "I-42m", "share_of_atoms": 0.051, "formation_energy_eV_per_atom": -0.725, "structure_is_from": "OQMD"}, {"formula": "Cu", "share_of_atoms": 0.037}, {"formula": "N2", "space_group": "P4_2/mnm", "share_of_atoms": 0.029, "formation_energy_eV_per_atom": -0.047, "structure_is_from": "the Materials Project"}], "energy_above_that_mixture_meV_per_atom": 159}, "measured": ["Measured at 100 K: a = 9.610 Å, b = 3.794 Å, c = 11.996 Å and β = 121.65° (Kurawa et al., Acta Crystallographica E, 2008; COD 2218690). The relaxed volume is 3.7% smaller. In the measured cell, the relaxed fractional coordinates put every atom but H within 0.15 Å of its measured place, and every H within 0.31 Å. A measured place of H is often rough, above all where it was found with X-rays, which hardly see H and put it too near the atom that it is bonded to.", "Measured: volume 10.95 Å³/atom (100 K, diffraction)."], "notes_on_the_results": {"notes": ["DFT reaches this structure both by itself and after a learned potential has taken the relaxation's first steps. No distortion of lower symmetry was looked for, except any that an order of spins or orbitals brings, so the crystal may be unstable against one.", "The lowest orders that were compared lie within 1 meV per magnetic atom of each other, so in this method the crystal would order only below about 10 K, if at all, unless other pairs of spins couple more strongly.", "Through its 1 O, 1 N and 3 Cl, Cu shares corners with 2 Cu (Cu–Cl–Cu 91°). That count leaves out C.", "The strongest bonds, judged by their lengths, form separate CuC₄O₂N₂H₆Cl₂ groups, and the shortest contact between those is O–H at 1.62 Å. Between atoms other than H it is O–O at 2.61 Å.", "The relaxed crystal is itself among the listed phases, and the Materials Project or the COD lists a sample in its space group.", "The magnetic order is undecided, since the lowest states are too close to rank with confidence.", "The gap depends on the order: in r²SCAN+rVV10 and on the same k-points, another state, with opposed spins and no net moment, has a gap that is 0.05 eV wider.", "The band gap runs from the top of the valence bands at a point near k = (0.43, 0, −0.47) in the majority spin to the bottom of the conduction bands at the zone-boundary point k = (0.5, 0.5, 0) in the other. The least direct gap within one spin lies at Γ. Here k is in the reciprocal axes of the conventional cell."]}, "run_times": {"relaxation_and_ground_state": ["The learned potential PET-MAD, first guess at the structure, which DFT may not use (34 atoms): 13 s on 4 vCPUs (Intel Xeon).", "r²SCAN+rVV10 single point, 17 runs (spin-polarised): from 5 s (34 atoms, 18 k-points, light settings) to 27 s (136 atoms, 6 k-points, light settings) on 16 vCPUs, summing to 3.4 min.", "r²SCAN+rVV10 single point (34 atoms, 18 k-points, light settings): 17 s on 4 vCPUs (Intel Xeon).", "r²SCAN+rVV10 relaxation, 7 runs (spin-polarised): from 21 s (34 atoms, 128 k-points, 2 steps) to 88 s (136 atoms, 32 k-points, 2 steps) on 16 vCPUs, summing to 5.0 min.", "r²SCAN+rVV10 single point with band energies, 3 runs (34 atoms, 128 k-points, spin-polarised): from 20 s (bands at 22 k-points) to 69 s (bands at 71 k-points) on 16 vCPUs, summing to 1.9 min.", "Together these used 2.8 vCPU-hours."]}}